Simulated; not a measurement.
{"formula": "LaPd5Si2", "space_group": "Immm", "property": "relaxed structure and formation energy", "method": {"name": "r²SCAN", "program": "dft", "known_error": "On alloys and other crystals with few anions or none in our tests, it missed measured formation enthalpies by 0.05 eV per atom and volumes by 1.5% on average. Its competing phases and elements may have used one too. Put on one zero, their energies agreed within 0.13 meV per atom in nine of ten, but about one magnetic run in fifty ended in another state."}, "notes": ["A learned potential took the relaxation's first steps, and DFT finished it. No distortion of lower symmetry was looked for, except any that an order of spins or orbitals brings, so the crystal may be unstable against one.", "The hull is built from a list of measured and predicted phases of these elements, in the same method. Most of those were relaxed by a learned potential and then loosely by DFT, which in a few left the potential's cell as it was.", "In our tests the cohesive energies of 22 transition metals missed by 0.4 eV per atom on average, and a compound carries its elements' errors in proportion.", "The states at the Fermi level are averaged over about 0.1 eV.", "A label such as Pd1 counts that element's sites, in the structure's order.", "The formation energy is relative to double hcp La, fcc Pd (ferromagnetic in r²SCAN, unlike the real metal; the moments lower that metal by about 10 meV per Pd atom) and diamond Si.", "Our list of phases has no other structure of this formula, so none was compared."], "values": {"formation_energy_eV_per_atom": -0.819, "energy_above_hull_meV_per_atom": 26, "cohesive_energy_eV_per_atom": 5.04, "band_gap_eV": 0.0, "states_at_fermi_level_per_eV_per_atom": 0.37, "unenhanced_sommerfeld_coefficient_mJ_per_K2_per_mol_of_atoms": 0.87, "density_g_per_cm3": 8.88, "volume_Å3_per_atom": 17.0, "magnetic_order": "none", "dimensions_of_bonding": 3, "is_polar": false, "nearest_neighbours_Å": {"Pd–Si": 2.36, "La–Si": 3.21}, "neighbours": {"La": "4 Si at 3.21 Å, 14 Pd (8 at 3.28, 2 at 3.51 and 4 at 3.66 Å) and 2 La at 3.95 Å", "Pd1": "2 Si at 2.36 Å (180° apart), 8 Pd at 2.83 Å and 2 La at 3.51 Å", "Pd2": "3 Si (1 at 2.38 and 2 at 2.55 Å), 6 Pd at 2.74 to 3.01 Å and 3 La (2 at 3.28 and 1 at 3.66 Å)", "Si": "7 Pd (1 at 2.36, 2 at 2.38 and 4 at 2.55 Å) and 2 La at 3.21 Å"}, "shortest_distances_of_other_pairs_Å": {"Si–Si": 3.95}, "lowest_mixture_of_other_formulas": [{"formula": "La3Pd20Si6", "space_group": "Fm-3m", "share_of_atoms": 0.777, "formation_energy_eV_per_atom": -0.812, "structure_is_from": "the Materials Project"}, {"formula": "LaPd2Si2", "space_group": "I4/mmm", "share_of_atoms": 0.223, "formation_energy_eV_per_atom": -0.958, "structure_is_from": "the Materials Project"}], "energy_above_that_mixture_meV_per_atom": 26}, "structure": {"cell": {"a": 3.95, "b": 7.029, "c": 9.798}, "sites": [["La", "2a", 0, 0, 0], ["Pd", "2d", 0.5, 0, 0.5], ["Pd", "8l", 0, 0.1948, 0.3466], ["Si", "4j", 0.5, 0, 0.2587]], "relaxed_in": "r²SCAN", "before_relaxation": {"source": "a calculated one from the Open Quantum Materials Database", "space_group": "Immm", "cell": {"a": 3.966, "b": 7.07, "c": 9.793}, "sites": [["La", "2a", 0, 0, 0], ["Pd", "2d", 0.5, 0, 0.5], ["Pd", "8l", 0, 0.1953, 0.3475], ["Si", "4j", 0.5, 0, 0.2572]]}}, "notes_on_the_results": {"notes": ["The relaxed crystal is itself among the listed phases, one from OQMD.", "No lower state came from starting with parallel spins."]}, "run_times": {"relaxation_and_ground_state": ["The learned potential PET-MAD, first guess at the structure, which DFT may not use (8 atoms): 17 s on 4 vCPUs (Intel Xeon).", "r²SCAN single point, 5 runs (8 atoms): from 11 s (288 k-points, light settings) to 20 s (640 k-points) on 4 vCPUs (AMD EPYC), summing to 77 s.", "r²SCAN relaxation (8 atoms, 288 k-points, 6 steps): 11 s on 16 vCPUs (AMD EPYC).", "r²SCAN single point with band energies (8 atoms, 320 k-points, bands at 286 k-points): 13 s on 16 vCPUs (AMD EPYC).", "Together these used 13 vCPU-minutes."]}}